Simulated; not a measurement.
{"formula": "Ti4SnSe8", "space_group": "R-3m", "property": "magnetic moments under pressure", "method": {"name": "r²SCAN, from cells of slightly less and more volume with the shape and atoms relaxed, at 0 K", "program": "dft", "known_error": "In our tests of r²SCAN on three strongly magnetic metals, the net moment's fall with pressure was within 12% of the measured one in two of them, but three times too small in YFe₂, and in 29 crystals whose d ln m/d ln V was 1 or more, another meta-GGA found no magnetic order in half, and typically differed by a factor of two in the rest."}, "notes": ["The values leave out spin–orbit coupling.", "The remaining notes are on the crystal's structure and ground state.", "Without a U, r²SCAN can turn an insulating sulfide or selenide with moments into a metal, as r²SCAN did GaV₄S₈ in our tests, though most such metals had no gap in HSE06 either.", "r²SCAN can give a metal moments that are too large, or that the real one lacks, and can choose the wrong order."], "caution": "The crystal's structure or ground state is in some doubt; see the notes after the results.", "structure": {"cell": {"a": 7.232, "c": 21.107}, "sites": [["Ti", "3a", 0, 0, 0], ["Ti", "9e", 0.5, 0, 0], ["Sn", "3b", 0, 0, 0.5], ["Se", "6c", 0, 0, 0.2625], ["Se", "18h", 0.1655, 0.8345, 0.0724]], "relaxed_in": "r²SCAN", "starting_structure": "a calculated one from the Alexandria database"}, "values": {"log_moment_slope_with_log_volume": 1.14, "hydrostatic_bulk_modulus_GPa": 35.2}, "ground_state": {"method": "r²SCAN", "program": "dft", "energy_above_hull_meV_per_atom": 29, "magnetic_order": "ferromagnetic", "kind_of_order_is_decided_in_this_method": false}, "notes_on_the_results": {"notes": ["With 2% less and more volume (steps of 0.02 in ln V), and the shape and atoms relaxed, in the same magnetic order, the pressure changes by +0.73 and −0.67 GPa, which is a bulk modulus of 35.2 GPa. Each 1% of volume changes a by 0.20% and c by 0.61%.", "The integral of the spin density's size, which is 0.20 μB per atom, changes by −2.81% when squeezed and by +1.75% when stretched, so d ln m/d ln V is 1.14. The net moment changes by −0.045 and +0.026 μB per formula unit.", "The remaining notes are on the crystal's structure and ground state.", "The magnetic order is undecided, since the lowest states are too close to rank with confidence."]}, "run_times": {"this_property": ["r²SCAN relaxation in a fixed cell, 5 runs (13 atoms, 320 k-points, spin-polarised): from 29 s (2 steps) to 71 s (3 steps) on 16 vCPUs (Intel Xeon), summing to 3.7 min."]}}